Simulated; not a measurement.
{"kind": "the pinning of a ferroelectric domain wall by a point defect", "material": "AlN", "phase": "wurtzite (P6₃mc), whose non-polar parent has flat hexagonal layers. That phase is assumed, and needn't be the stable one, nor switch in practice", "condition": "on its own relaxed lattice", "wall": "180° wall on (10-10), the zigzag inversion boundary IDB*", "defect": "a vacancy of N, with a charge of +3", "site": "at (0.667, 0.333, 0) of the non-polar parent's cell", "method": "Plane-wave PAW DFT at 0 K, with no applied field and no zero-point energy, in our DFT code, whose builds are named with the runs below. The main method is r²SCAN+rVV10, on whose forces the structures were relaxed. The periodic cell has 432 sites and two walls, and is 24 Å long. Its vectors are held at the clean cell's, midway through a step. The defect repeats every 12.4 Å along the wall, one to 185 Å², and every energy is for that area. A uniform background balances its charge, with no correction. Its images make a charged sheet, whose field can attract a wall that is more polarisable than a domain. One wall was put at 4 places, 2.7 Å apart. At each, the defect began on its own site, wherever the switching had carried that, and its diffusion wasn't searched. Deep in a domain the defect lies 7.2 Å or more from either wall. Each time DFT relaxed it, the learned potential PET-MAD then relaxed 11 shaken copies, and DFT tried the lowest other forms that it found, and those from the wall's other places, if any. A wall's stated distance leaves out any slide or lean of under a fifth of a step. At its lowest place, the host's moves and any empty site count from a clean cell whose wall lies only about there, which can shift them by 0.1 Å or more. A climbing elastic band joins each place to the next. It began on the clean wall's path, and on another too where PET-MAD found a lower one from other orders of the moving rows. The wall was held flat, so that all the rows of atoms in one plane reverse together, and PET-MAD proposed the band's steps. A wall that moves row by row meets lower barriers. The values in r²SCAN, PBEsol, LDA and HSE06 are single points on the main method's structures, stretched to each one's own lattice, which tend to agree better than separate relaxations would. Our DFT code's energies are on a shifted 2×2×1 k-mesh, at a cutoff of 540 eV (510 in HSE06). Its search for lower electronic states was on for each of those points, which were closed shells, without spin.", "numerical_checks": "For 55 cases in AlN, GaN and ZnO, a cell of 1.5 or 2 times the area, with longer columns, changed 54 bindings by 0.012 eV on average (7% of their mean size, and 0.15 eV at most, though some under 0.04 eV rose by half or more), and one by 0.22 eV, or 46% (GaN's N vacancy with a charge of +3, which took another form in the wider cell). But the barrier through the defect, less the clean wall's, fell in 46 of the 47 that have one, on average by about 100% of its mean size, and in nine enough to change its sign. For three defects in PbTiO₃, at 2.25 times the area, those two changes were 27% and 87%. For six at HfO₂'s Pbca wall, at twice the area, they were 7% and 104%, and for a charged vacancy the second changed sign. At another of HfO₂'s (010) walls three bindings fell by 8 to 38%, most for a charged vacancy that had held the wall partway through a step. So barriers, and such bindings, hold only for the cell that is named. Other walls of fluorites, and the niobates, hadn't been compared so. In 16 cases VASP's bindings on the same structures differed by 4% on average. Three times as many shaken copies changed none of 15 defects in AlN, HfO₂ and PbTiO₃ by over 1 meV, but shakes can miss a lower form altogether. Only fluorites can have had such starts, and the method says if they did. ", "series": ["The 180° wall on (10-10), the zigzag inversion boundary IDB*, in AlN, on its own relaxed lattice, with a defect at (0.667, 0.333, 0) of the non-polar parent's cell, in a supercell of 432 sites, changing the defect", "The 180° wall on (10-10), the zigzag inversion boundary IDB*, in AlN, with a vacancy of N, with a charge of +3, at (0.667, 0.333, 0) of the non-polar parent's cell, changing the cell's width"], "lab_check": "No measured barrier or binding energy was found, nor any directly measured wall energy, so those are unchecked. The main method met five of six marks on walls' structure and gap, which were set beforehand. At GaN's (10-10) wall one domain's Ga layers lie 7.5 pm along c from the other's N layers, against a measured 8 ± 1 (7% less), and the wall expands by 4.7 pm, against 0 ± 4, which is the miss (1.7% of the planes' spacing; Labat et al., doi:10.1021/acsnano.5b03857). That plane is lower than (11-20), as is seen. The gap there is unchanged within 0.4%, where luminescence suggests a fall of 0.55% (arXiv:1607.04036). That met its mark only barely, so small changes of a gap shouldn't be trusted. In GaN with 31% Sc, the steps between facing columns are 2% larger for the metals, and 15% smaller for N, than those imaged in a film that its authors modelled at that share (arXiv:2312.08645).", "doubts": ["Some of these results are doubtful; see the notes after them."], "frame": "The wall lies in the xy plane, with the domain A above it and B below, and a step moves it upwards, so that B grows. From the non-polar parent, A's cations are shifted against its anions towards +x, and B's towards −x, and at a 90° wall both towards +z as well. A row is a line of atoms along x.", "meanings": "The binding energy is how far the lowest of the wall's places lies below the defect deep in the domain that it prefers. It's about zero or negative for a defect that repels the wall. The highest climb is the largest rise from any place to a later one as the wall passes, where steps beyond those calculated are taken to have the clean barrier.", "binding_energy_eV": {"r²SCAN+rVV10": 0.528, "r²SCAN": 0.509, "PBEsol": 0.504, "LDA": 0.523, "HSE06": 0.511}, "energy_deep_in_B_less_that_deep_in_A_eV": {"r²SCAN+rVV10": 0.0, "r²SCAN": 0.0, "PBEsol": 0.0, "LDA": 0.0, "HSE06": 0.0}, "clean_wall's_barrier_eV": {"r²SCAN+rVV10": 6.034, "r²SCAN": 6.017, "PBEsol": 5.594, "LDA": 5.791, "HSE06": 5.947}, "barrier_of_the_step_through_the_defect_upwards_and_downwards_eV": {"r²SCAN+rVV10": [4.197, 5.218], "r²SCAN": [4.213, 5.228], "PBEsol": [3.859, 4.796], "LDA": [3.998, 4.968], "HSE06": [4.143, 5.173]}, "highest_climb_to_pass_the_defect_upwards_and_downwards_eV": {"r²SCAN+rVV10": [6.565, 6.562], "r²SCAN": [6.526, 6.526], "PBEsol": [6.102, 6.098], "LDA": [6.324, 6.314], "HSE06": [6.463, 6.458]}, "agreement": "The methods agree on the sign of the defect's binding energy to the wall, and span 5% of the largest value. The methods agree on the sign of the barrier of the step through the defect, as the mean of its two directions, less the clean wall's, and span 5% of the largest value. The methods agree on the sign of the highest climb to pass the defect, in the harder direction, less the clean wall's barrier, and span 5% of the largest value.", "as_the_wall_passes": {"states": ["defect deep in A", "wall 4.5 Å below the defect", "top of band 1", "wall 1.8 Å below the defect", "top of band 2", "wall 0.9 Å above the defect", "top of band 3", "wall 3.6 Å above the defect", "defect deep in B"], "energies_eV": {"r²SCAN+rVV10": [0.0, 0.06, 5.75, 0.492, 4.69, -0.528, 6.037, -0.224, 0.0], "r²SCAN": [0.0, 0.06, 5.726, 0.506, 4.718, -0.51, 6.015, -0.227, 0.0], "PBEsol": [0.0, 0.054, 5.333, 0.433, 4.292, -0.504, 5.597, -0.2, 0.0], "LDA": [0.0, 0.056, 5.516, 0.447, 4.445, -0.523, 5.8, -0.204, 0.0], "HSE06": [0.0, 0.059, 5.648, 0.518, 4.662, -0.511, 5.952, -0.229, 0.0]}}, "in_r²SCAN+rVV10": {"clean_wall_energy_mJ_per_m2": 257, "single_domain": {"lattice_Å": {"a": 3.104, "c": 4.973}, "change_of_polarisation_as_the_wall_passes_by_Berry_phases_µC_per_cm2": 269.7}, "deep_in_A": {"a vacancy of N": {"distances_of_the_nearest_counter_ions_from_the_empty_site_Å": [2.31, 2.31, 2.33, 2.6, 3.11]}, "furthest_move_of_a_host_atom": "Al, by 0.71 Å"}, "deep_in_B": {"a vacancy of N": {"distances_of_the_nearest_counter_ions_from_the_empty_site_Å": [2.31, 2.31, 2.33, 2.6, 3.11]}, "furthest_move_of_a_host_atom": "Al, by 0.71 Å"}, "at_the_lowest_of_the_wall's_places": {"a vacancy of N": {"distances_of_the_nearest_counter_ions_from_the_empty_site_Å": [2.25, 2.28, 2.28, 2.67, 3.09]}, "furthest_move_of_a_host_atom": "Al, by 0.75 Å"}}, "from_the_last_filled_level_to_the_first_empty_one_on_the_k-mesh_deep_in_A_deep_in_B_and_at_the_lowest_place_eV": {"about": "The charged sheet bends the bands across this cell, which can narrow these by 1 eV or more, and in a squat cell its images can widen them. So they're neither the crystal's gap nor a lone defect's level.", "r²SCAN+rVV10": [1.46, 1.46, 1.46], "HSE06": [2.19, 2.19, 2.19], "with_the_walls_and_no_defect": {"r²SCAN+rVV10": 5.18, "HSE06": 5.93}}, "structure_in_r²SCAN+rVV10": {"about": "The atoms within 3.9 Å of the defect at the lowest of the wall's places, in Å from it.", "atoms": ["Al 0.233 0.001 2.243", "Al -0.697 -1.886 -1.073", "Al -0.697 1.887 -1.073", "Al 2.668 0.001 0.088", "N 2.012 0.001 1.826", "N -2.463 -1.541 -0.871", "N -2.463 1.543 -0.871", "Al -3.091 0.001 -0.004", "N 2.524 -1.563 -0.870", "N 2.524 1.565 -0.870", "N 0.028 -1.546 -2.684", "N 0.028 1.547 -2.684", "N 0.020 -3.116 0.009", "N 0.020 3.118 0.009", "N -0.485 -1.565 2.757", "N -0.485 1.567 2.757", "N -2.943 0.001 1.855", "Al -0.592 0.000 -3.593", "Al 1.938 -1.546 -2.674", "Al 1.938 1.547 -2.674", "Al 0.108 -3.122 1.898", "Al 0.108 3.124 1.898", "Al 1.952 -3.110 0.005", "Al 1.952 3.112 0.005"]}, "notes_on_the_results": {"doubts": ["Band 3 didn't fully converge, and the largest force at its top is 0.03 eV/Å."]}, "run_times": ["r²SCAN+rVV10 relaxation of the unit cell in our DFT code, with starts or steps proposed by the learned potential PET-MAD, and its Berry phases (4 atoms): 26 s on 8 vCPUs (AMD EPYC).", "r²SCAN+rVV10 relaxations and elastic bands of a clean wall in our DFT code, with starts or steps proposed by the learned potential PET-MAD (36 atoms): 259 s on 8 vCPUs (AMD EPYC).", "r²SCAN+rVV10 single points in our DFT code, with a search for lower electronic states (36 atoms): 39 s on 8 vCPUs (AMD EPYC).", "r²SCAN+rVV10 relaxations and elastic bands of the clean wall in the defect's cell, in our DFT code, with starts or steps proposed by the learned potential PET-MAD (432 atoms): 4,038 s on 32 vCPUs (AMD EPYC).", "r²SCAN+rVV10 relaxations of the defect with the wall at one place, in our DFT code, with starts or steps proposed by the learned potential PET-MAD, 6 runs (431 atoms): 500 to 1,066 s each on 16 vCPUs (AMD EPYC).", "r²SCAN+rVV10 relaxations in our DFT code, where the defect's forms at the wall's places differed, from each other's (431 atoms): 709 s on 16 vCPUs (AMD EPYC).", "r²SCAN+rVV10 elastic bands of one step of the wall, in our DFT code, with starts or steps proposed by the learned potential PET-MAD, 3 runs (431 atoms): 7,021 to 10,520 s each on 16 vCPUs (AMD EPYC).", "r²SCAN+rVV10 single points in our DFT code, with a search for lower electronic states, 2 runs (431 to 432 atoms): 626 to 1,124 s each on 16 vCPUs (AMD EPYC).", "r²SCAN relaxation of the unit cell in our DFT code, with starts or steps proposed by the learned potential PET-MAD, and its Berry phases (4 atoms): 22 s on 8 vCPUs (AMD EPYC).", "r²SCAN single points in our DFT code, with a search for lower electronic states, 2 runs (431 to 432 atoms): 438 to 886 s each on 16 vCPUs (AMD EPYC).", "PBEsol relaxation of the unit cell in our DFT code, with starts or steps proposed by the learned potential PET-MAD, and its Berry phases (4 atoms): 20 s on 8 vCPUs (AMD EPYC).", "PBEsol single points in our DFT code, with a search for lower electronic states, 2 runs (431 to 432 atoms): 320 to 674 s each on 16 vCPUs (AMD EPYC).", "LDA relaxation of the unit cell in our DFT code, with starts or steps proposed by the learned potential PET-MAD, and its Berry phases (4 atoms): 17 s on 8 vCPUs (AMD EPYC).", "LDA single points in our DFT code, with a search for lower electronic states, 2 runs (431 to 432 atoms): 318 to 662 s each on 16 vCPUs (AMD EPYC).", "HSE06 relaxation of the unit cell in our DFT code, with starts or steps proposed by the learned potential PET-MAD (4 atoms): 19 s on 8 vCPUs (AMD EPYC).", "HSE06 single points in our DFT code, with a search for lower electronic states, 2 runs (431 to 432 atoms): 184 to 287 s each on one H200."]}